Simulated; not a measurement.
{"formula": "MoCoNi2", "space_group": "I-4m2", "property": "magnetocrystalline anisotropy and orbital moments", "method": {"name": "r²SCAN with spin–orbit coupling, in the projected form, by second variation, summed by tetrahedra", "program": "dft", "known_error": "On 20 ferromagnetic metals in our tests, given their measured structures and orders, it had the measured easy direction for 16 and the anisotropy constant within a factor of two for 10, but another order can reverse its sign. r²SCAN has no unique form for spins that can tilt. On 60 random magnets with small cells, in the DFT code but with smearing, older PAW data and coarser k-meshes, the spin–orbit part in its multicollinear form, which we trust less, differed from the projected form's by a median of 21%, and had the other sign for 6. In the projected form, second variation came within 10% of self-consistent runs for 56 of the 58 of those that had both."}, "notes": ["The anisotropy is for 0 K, and includes the dipolar energy. We haven't tested the orbital moments against measurements.", "An element's sites are numbered as they come in the structure.", "The remaining notes are on the crystal's structure and ground state.", "r²SCAN puts the magnetic metals Cr, Fe and Co too low in energy beside many of their compounds, so one that has been made can seem unstable, most of all where that element is among its competing phases.", "r²SCAN can give a metal moments that are too large, or that the real one lacks, and can choose the wrong order."], "values": {"anisotropy_constant_MJ_per_m3": -0.69, "anisotropy_energy_meV_per_magnetic_atom": -0.2, "easy_plane_at_right_angles_to": "c", "direction_is_clear_of_the_k_point_error": true, "orbital_moments_μB": {"spins along c": {"Co": 0.058, "Ni2": 0.008}, "spins along a": {"Co": 0.056, "Ni2": 0.006}}}, "structure": {"cell": {"a": 3.605, "c": 7.152}, "sites": [["Mo", "2a", 0, 0, 0], ["Co", "2c", 0, 0.5, 0.25], ["Ni", "2b", 0, 0, 0.5], ["Ni", "2d", 0, 0.5, 0.75]], "relaxed_in": "r²SCAN", "starting_structure": "a calculated one from the Alexandria database"}, "ground_state": {"method": "r²SCAN", "program": "dft", "energy_above_hull_meV_per_atom": 71, "magnetic_order": "antiferromagnetic"}, "notes_on_the_results": {"notes": ["In the calculated order, spins are parallel out to 3.60 Å, and opposed in all of the Co–Co pairs at 4.39 Å and in none at 5.10 Å. The real crystal's pattern can be another.", "Spin–orbit coupling is added to the collinear state by second variation. In r²SCAN the spin moments within atomic spheres are Co ±1.38, Ni2 ±0.19 μB.", "The spins lie in the plane at right angles to c. Along c they cost 0.200 meV per magnetic atom more, so K = −0.69 MJ/m³, to within about 0.04 from the k-points and how they are summed.", "In meV per magnetic atom, the energy along a less that along c is made of −0.161 from spin–orbit coupling in second variation with smearing, −0.021 from removing the smearing and −0.018 from the dipolar fields between the atoms (without a sample's shape). Half the change in each element's spin–orbit energy is Mo −0.150, Co +0.051, Ni −0.056. That splits what two elements cause together equally between them, and would add up to the first part if second order were exact.", "Orbital moments are means over a site's atoms, projected on orthogonalised (Löwdin) atomic orbitals, in second variation, and positive where parallel to the atom's spin.", "The dipolar part is summed over the spin density of the run without spin–orbit coupling. It leaves out each atom's field on itself, taking an atom to be all the points that lie nearest to it. With touching spheres as the atoms, it would be −0.019 meV per magnetic atom, in place of −0.018.", "In its projected form, r²SCAN sees the spin density only along the direction that is being tested, so a tilt of the spins away from that direction has no exchange field.", "The finest k-mesh has 3,456 points. The directions' energies are summed on it by tetrahedra, which have no smearing but converge more slowly with the k-mesh. The density, the spin and orbital moments and the elements' shares have a Gaussian smearing of 0.1 eV. The PAW data and the cutoff, of 561 eV, are the defaults of the DFT code."]}, "run_times": {"this_property": ["r²SCAN single point (8 atoms, 432 k-points, spin-polarised): 61 s on 4 vCPUs (Intel Xeon).", "NumPy and SciPy, dipolar sum over the spin density: 7 s on 4 vCPUs (Intel Xeon).", "r²SCAN single point with force-theorem magnetic anisotropy, continued from the converged state (8 atoms, 432 k-points, 3,456-point k-mesh for the non-self-consistent bands, spin-polarised): 9.6 min on 4 vCPUs (Intel Xeon).", "Together these used 43 vCPU-minutes."]}}